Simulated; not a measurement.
{"formula": "WFeP8", "space_group": "P-31c", "property": "relaxed structure and formation energy", "method": {"name": "r²SCAN", "program": "dft", "known_error": "On compounds other than oxides and halides in our tests, it missed measured formation enthalpies by 0.06 eV per atom and volumes by 1.6% on average. Its competing phases and elements may have used any of our builds. Put on one zero, their energies agreed within 0.13 meV per atom in nine of ten, but about one magnetic run in fifty ended in another state."}, "notes": ["A learned potential took the relaxation's first steps, and DFT finished it. No distortion of lower symmetry was looked for, except any that an order of spins or orbitals brings, so the crystal may be unstable against one.", "The values with spin–orbit coupling rest on a further run, with no atom moved. All the others leave it out.", "The hull is built from a list of measured and predicted phases of these elements, in the same method. Most of those were relaxed by a learned potential and then loosely by DFT, which in a few left the potential's cell as it was.", "In our tests the cohesive energies of 22 transition metals missed by 0.4 eV per atom on average, and a compound carries its elements' errors in proportion.", "A label such as P1 counts that element's sites, in the structure's order.", "The formation energy is relative to bcc W, ferromagnetic bcc Fe and black P (measured enthalpies usually start from red P or else from white P, which lies higher).", "Our list of phases has no other structure of this formula, so none was compared.", "r²SCAN puts the magnetic metals Cr, Fe and Co too low in energy beside many of their compounds, so one that has been made can seem unstable, most of all where that element is among its competing phases. In our tests, the formation energies of CoSb, Co₂P, Zr₂Co, HfCo₂, FeGe, FeSi and Cr₃Si lay about 0.1 to 0.2 eV per atom above measured ones, but those of Pt's alloys with Cr or Fe (CrPt₃, FePt, FePt₃ and Fe₃Pt) lay about as far below."], "caution": "Some of these results are doubtful; see the notes after them.", "structure": {"cell": {"a": 6.168, "c": 8.731}, "sites": [["W", "2c", "1/3", "2/3", 0.25], ["Fe", "2b", 0, 0, 0], ["P", "4f", "1/3", "2/3", 0.5347], ["P", "12i", 0.0432, 0.3135, 0.6484]], "relaxed_in": "r²SCAN", "before_relaxation": {"source": "a guess, made by putting other elements into another crystal's structure, and relaxing or resizing it with learned potentials", "space_group": "P-31c", "cell": {"a": 6.209, "c": 8.694}, "sites": [["W", "2c", "1/3", "2/3", 0.25], ["Fe", "2b", 0, 0, 0], ["P", "4f", "1/3", "2/3", 0.5372], ["P", "12i", 0.0462, 0.3132, 0.6494]]}}, "values": {"formation_energy_eV_per_atom": -0.263, "energy_above_hull_meV_per_atom": 66, "cohesive_energy_eV_per_atom": 4.23, "band_gap_eV": 0.0, "states_at_fermi_level_per_eV_per_atom": 0.16, "unenhanced_sommerfeld_coefficient_mJ_per_K2_per_mol_of_atoms": 0.38, "density_g_per_cm3": 5.63, "volume_Å3_per_atom": 14.38, "magnetic_order": "none", "formation_energy_with_spin_orbit_eV_per_atom": -0.256, "band_gap_with_spin_orbit_eV": 0.0, "states_at_fermi_level_with_spin_orbit_per_eV_per_atom": 0.16, "dimensions_of_bonding": 3, "is_polar": false, "nearest_neighbours_Å": {"Fe–P": 2.23, "P–P": 2.24, "W–P": 2.49}, "neighbours": {"W": "8 P (2 at 2.49 and 6 at 2.55 Å) [WP₈ cube]", "Fe": "6 P at 2.23 Å [FeP₆ octahedron]", "P1": "3 P at 2.24 Å and 1 W at 2.49 Å", "P2": "1 Fe at 2.23 Å, 2 P at 2.24 and 2.26 Å and 1 W at 2.55 Å"}, "lowest_mixture_of_other_formulas": [{"formula": "WFe2P12", "space_group": "Pbcn", "share_of_atoms": 0.75, "formation_energy_eV_per_atom": -0.339, "structure_is_from": "the Materials Project"}, {"formula": "WP4", "space_group": "C2/c", "share_of_atoms": 0.25, "formation_energy_eV_per_atom": -0.294, "structure_is_by_analogy": true}], "energy_above_that_mixture_meV_per_atom": 66}, "notes_on_the_results": {"notes": ["The states at the Fermi level are averaged over about 0.1 eV. Its bands overlap so little that this average may be what gives it most of them, so they and the Sommerfeld coefficient are only rough.", "Through its 8 P, W shares corners with 6 Fe. Through its 6 P, Fe shares corners with 6 W.", "The relaxed crystal is itself among the listed phases, one built by analogy with a form of WNiP₈.", "No lower state came from starting with parallel or opposed spins.", "It has no gap, as the valence and conduction bands overlap, by at least 0.14 eV.", "With spin–orbit coupling it has no gap, as the valence and conduction bands overlap by at least 0.11 eV. Without it there is none, as they overlap by at least 0.14 eV. The two overlaps come from different k-points, so a change in them needn't all be the coupling's.", "Its bands, in r²SCAN, touch or overlap only slightly, and that functional can close a real gap."]}, "run_times": {"relaxation_and_ground_state": ["The learned potential PET-OMat, first guess at the structure, which DFT may not use (20 atoms): 19 s on 4 vCPUs (AMD EPYC).", "r²SCAN single point, 2 runs (20 atoms): 12 s (144 k-points, light settings) and 14 s (48 k-points, spin-polarised) on 4 vCPUs (AMD EPYC).", "r²SCAN single point, 12 runs: from 8 s (20 atoms, 144 k-points, spin-polarised, light settings) to 40 s (40 atoms, 72 k-points, spin-polarised, light settings) on 16 vCPUs (AMD EPYC), summing to 4.1 min.", "r²SCAN relaxation (20 atoms, 180 k-points, 6 steps): 15 s on 16 vCPUs (AMD EPYC).", "r²SCAN single point with band energies, 4 runs (20 atoms, 245 k-points): from 7 s (bands at 18 k-points) to 20 s (bands at 316 k-points) on 16 vCPUs (AMD EPYC), summing to 55 s.", "r²SCAN single point with density of states (20 atoms, 81 k-points, 648-point k-mesh for the density of states): 11 s on 16 vCPUs (AMD EPYC).", "r²SCAN+SOC single point with density of states (20 atoms, 81 k-points, 648-point k-mesh for the density of states): 34 s on 16 vCPUs (AMD EPYC).", "r²SCAN+SOC single point with band energies (20 atoms, 81 k-points, bands at 11 k-points): 16 s on 16 vCPUs (AMD EPYC).", "Together these used 1.7 vCPU-hours."]}}